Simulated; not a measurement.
{"formula": "BaNb2V2O11", "space_group": "R-3m", "property": "electronic permittivity and Born charges", "method": {"name": "HSE06 perturbation theory, with the ions held, on the structure from r²SCAN", "program": "dft", "known_error": "In our tests of HSE06 on 19 crystals without moments, the electronic permittivity was typically 2% from the measured one, and at worst 35% too low."}, "notes": ["The indices and the reflectance, at normal incidence, hold well below the gap and above the vibrations, and the polarisability is by Clausius and Mossotti's relation. A single permittivity is a mean over directions, and the single index and the reflectance follow from the mean electronic permittivity. The principal indices are listed lowest first, and the birefringence is their spread.", "Tensors have x along a and y in the plane of a and b, and a Born tensor is that of the atom at its site's listed position, with a row for each direction of the field. An element's sites are numbered in the structure's order.", "The remaining notes are on the crystal's structure and ground state.", "In our tests on thirteen oxides of pentavalent V, the gap in r²SCAN was from 13% narrower than the measured one to 30% wider, and more often wider."], "caution": "Some of these results are doubtful; see the notes after them.", "structure": {"cell": {"a": 5.556, "c": 28.258}, "sites": [["Ba", "3a", 0, 0, 0], ["Nb", "6c", 0, 0, 0.1306], ["V", "6c", 0, 0, 0.3982], ["O", "6c", 0, 0, 0.3402], ["O", "9d", 0.5, 0, 0.5], ["O", "18h", 0.1616, 0.8384, 0.0831]], "relaxed_in": "r²SCAN", "starting_structure": "a calculated one from the Materials Project"}, "values": {"electronic_permittivity": 4.1, "refractive_index": 2.02, "principal_refractive_indices": [1.946, 2.062, 2.062], "birefringence": 0.116, "reflectance_below_the_gap": 0.115, "electronic_polarisability_Å3_per_formula_unit": 30.5, "electronic_permittivity_tensor": [[4.25, 0, 0], [0, 4.25, 0], [0, 0, 3.79]], "born_charges_e": [{"site": "Ba", "mean": 2.81, "tensor": [[2.55, 0, 0], [0, 2.55, 0], [0, 0, 3.34]]}, {"site": "Nb", "mean": 8.86, "tensor": [[9.51, 0, 0], [0, 9.51, 0], [0, 0, 7.55]]}, {"site": "V", "mean": 4.56, "tensor": [[4.92, 0, 0], [0, 4.92, 0], [0, 0, 3.83]]}, {"site": "O1", "mean": -1.61, "tensor": [[-0.89, 0, 0], [0, -0.89, 0], [0, 0, -3.05]]}, {"site": "O2", "mean": -3.35, "tensor": [[-1.25, 0, 0], [0, -6.36, 3.14], [0, 2.22, -2.44]]}, {"site": "O3", "mean": -2.73, "tensor": [[-4.08, 1.8, 1.67], [1.8, -2.0, -0.96], [1.3, -0.75, -2.11]]}]}, "ground_state": {"method": "r²SCAN", "program": "dft", "energy_above_hull_meV_per_atom": 0, "magnetic_order": "none"}, "notes_on_the_results": {"notes": ["The structure's stability wasn't tested in HSE06. In r²SCAN a vibration at Γ is imaginary, at 40i cm⁻¹."]}, "run_times": {"this_property": ["HSE06 single point (16 atoms, 25 k-points): 11 s on 16 vCPUs (AMD EPYC).", "HSE06 DFPT permittivity and Born charges with their ground state (16 atoms, 25 k-points): 4.0 min on 16 vCPUs (AMD EPYC).", "Together these used 67 vCPU-minutes."]}}